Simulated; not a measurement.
{"formula": "HgGeF6", "space_group": "R-3", "property": "refractive index and optical absorption", "method": {"name": "r²SCAN by independent particles, moved to HSE06's gap, without excitons, local fields, phonons or spin–orbit coupling", "program": "dft", "known_error": "In our tests on 54 crystals with direct gaps over 1.2 eV, it missed the refractive index measured below the gap by 3% on average, while Abbe numbers were about a quarter too high, and absorption near the edge was often only half the measured."}, "notes": ["If p, d or f levels of Hg form a band edge, spin–orbit coupling mixes them, which can brighten a weak or forbidden transition, though not one that parity forbids.", "The onsets rest on HSE06's gap, which is too narrow in such halides, and leave out excitons, which lower a real edge and so take back part of that error. In our tests on five, that gap lay from 1.5 eV under the measured edge of absorption to 0.3 above it.", "The remaining notes are on the crystal's structure and ground state.", "The gap of a halide in r²SCAN is typically 25 to 35% too narrow, by our tests."], "caution": "Some of these results are doubtful; see the notes after them.", "values": {"refractive_index_at_long_wavelengths": 1.55, "electronic_permittivity": 2.39, "refractive_index_at_589_nm": 1.56, "birefringence_at_long_wavelengths": 0.001, "birefringence_at_589_nm": 0.001, "abbe_number": 56, "onset_of_direct_absorption_at_1_per_μm_eV": 5.65, "onset_above_band_gap_eV": 0.74, "onset_of_direct_absorption_at_10_per_μm_eV": 6.32, "direct_absorption_at_589_nm_per_μm": 0, "efficiency_of_an_ideal_solar_cell_0.5_μm_thick_by_direct_absorption_percent": 0.0}, "structure": {"cell": {"a": 5.103, "c": 14.248}, "sites": [["Hg", "3a", 0, 0, 0], ["Ge", "3b", 0, 0, 0.5], ["F", "18f", 0.017, 0.2965, 0.4269]], "relaxed_in": "r²SCAN", "starting_structure": "a calculated one, made by putting other elements into a structure from the Materials Project or the Crystallography Open Database and relaxing it with the learned potential PET-OMat"}, "ground_state": {"method": "r²SCAN", "program": "dft", "energy_above_hull_meV_per_atom": 0, "magnetic_order": "none"}, "notes_on_the_results": {"notes": ["Every transition is moved up by 1.43 eV, which makes the least direct gap 4.96 eV, as in HSE06. The band gap in HSE06 is 4.91 eV, and without phonons nothing is absorbed between the two.", "The transition across r²SCAN's least direct gap, at Γ, is forbidden or nearly so: its Kane energy 2|p|²/m is under 0.01 eV. The first transition at that point whose mean Kane energy is 1 eV or more lies 0.97 eV higher.", "Direct absorption that is under 1 per μm, but can still matter in a thick piece, begins at the least direct gap of 4.96 eV.", "The polarisations' onsets lie close together: their spread, from where one reaches 1 per μm to where all do, is 0.02 eV.", "Up to 12 eV, the mean ε₂, smoothed by 0.1 eV, has peaks of 1.5 at 8.1 eV, 1.8 at 9.7 eV and 0.94 at 11.0 eV.", "Spin–orbit coupling, which is left out, narrows the least direct gap by 0.14 eV, and may move the onsets by as much."]}, "run_times": {"this_property": ["HSE06 single point (8 atoms, 4×4×4 k-mesh): 9 s on 16 vCPUs (AMD EPYC).", "r²SCAN single point with independent-particle optics (8 atoms, 196 k-points, 62 bands, k·p interpolation between the k-points): 22 s on 4 vCPUs (AMD EPYC).", "r²SCAN single point with independent-particle optics (8 atoms, 196 k-points, 1 k-point for the optics, 15 empty bands): 7 s on 4 vCPUs (AMD EPYC).", "Together these used 4.3 vCPU-minutes."]}}